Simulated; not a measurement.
{"formula": "Ag3Sc3ZrSe8", "space_group": "R-3m", "property": "elastic stiffness", "method": {"name": "r²SCAN, from the stresses under strains of about 1% with the atoms relaxed, at 0 K", "program": "dft", "known_error": "In our tests of r²SCAN on semiconductors and insulators without moments, the bulk modulus was typically 6% from the measured one (167 crystals), and the shear modulus 4%, mostly too high (57)."}, "notes": ["The constants are the independent ones, in Voigt's notation, with x along a and y in the plane of a and b.", "The first three moduli are a polycrystal's, as Hill's means of Reuss's and Voigt's bounds, and they give the sound speeds and the Debye temperature. The hydrostatic bulk modulus is a single crystal's, in the limit of zero pressure. The minimum conductivity is Cahill's estimate of what vibrations alone would carry in the same solid fully disordered, at high temperature, and isn't the crystal's.", "An elastically stable crystal can still have unstable vibrations.", "The remaining notes are on the crystal's structure and ground state.", "r²SCAN puts Cu's and Ag's filled d levels too high, so such a compound's gap is typically 0.6 to 1.1 eV too narrow, and can close."], "caution": "Some of these results are doubtful; see the notes after them.", "values": {"bulk_modulus_GPa": 57.7, "shear_modulus_GPa": 16.2, "young_modulus_GPa": 44.4, "poisson_ratio": 0.37, "elastically_stable": true, "elastic_constants_GPa": {"C11": 112, "C12": 37.5, "C13": 39.1, "C33": 73.1, "C44": 5.6, "C14": -3.2}, "density_g_per_cm3": 5.61, "hydrostatic_bulk_modulus_GPa": 56.6, "bulk_modulus_bounds_GPa": [56.6, 58.8], "shear_modulus_bounds_GPa": [10.5, 21.9], "universal_anisotropy_index": 5.4, "bulk_over_shear_modulus": 3.56, "young_moduli_along_x_y_z_GPa": [85.9, 85.9, 52.7], "linear_compressibilities_along_x_y_z_per_TPa": [4.3, 4.3, 9.08], "longitudinal_sound_speed_km_per_s": 3.76, "transverse_sound_speed_km_per_s": 1.7, "mean_sound_speed_km_per_s": 1.92, "debye_temperature_K": 200, "minimum_lattice_thermal_conductivity_W_per_m_K": 0.49}, "structure": {"cell": {"a": 7.803, "c": 19.894}, "sites": [["Ag", "9d", 0.5, 0, 0.5], ["Sc", "9e", 0.5, 0, 0], ["Zr", "3a", 0, 0, 0], ["Se", "6c", 0, 0, 0.2563], ["Se", "18h", 0.1668, 0.8332, 0.5902]], "relaxed_in": "r²SCAN", "starting_structure": "a calculated one from the Alexandria database"}, "ground_state": {"method": "r²SCAN", "program": "dft", "energy_above_hull_meV_per_atom": 38, "magnetic_order": "none"}, "notes_on_the_results": {"notes": ["The crystal is so anisotropic that its polycrystal's shear modulus, and what follows from that, is only a rough guide."]}, "run_times": {"this_property": ["r²SCAN relaxation in a fixed cell for the elastic constants, 5 runs (15 atoms, 4×4×4 k-mesh): from 9 s (2 steps) to 19 s (3 steps) on 16 vCPUs, summing to 68 s."]}}